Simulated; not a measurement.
{"formula": "La8PtIn2", "space_group": "C2/m", "property": "electric field gradients and quadrupole couplings", "method": {"name": "r²SCAN", "program": "dft", "known_error": "These runs use's own PAW data, which differ from the ground state's."}, "notes": ["The gradients are for atoms at rest. Vzz is the tensor's principal value of largest size. A coupling is the size of eQVzz/h, for the isotope's tabulated quadrupole moment Q (Stone, IAEA, INDC(NDS)-0833, 2021). A site's number counts its element's sites in the structure's order.", "Spin–orbit coupling is left out, which can move the gradients at and beside Pt and In. In our tests it moved some heavy elements' by next to nothing, and Bi's in Bi₂Se₃ by over half.", "We haven't compared a gradient at Pt with measurement, so the known error doesn't cover it."], "caution": "Some of these results are doubtful; see the notes after them.", "structure": {"cell": {"a": 18.999, "b": 5.598, "c": 6.985, "beta": 108.51}, "sites": [["La", "4i", 0.0932, 0, 0.4156], ["La", "4i", 0.1518, 0, 0.9357], ["La", "4i", 0.2876, 0, 0.7582], ["La", "4i", 0.4938, 0, 0.2196], ["Pt", "2a", 0, 0, 0], ["In", "4i", 0.3242, 0, 0.3102]], "relaxed_in": "r²SCAN", "starting_structure": "a calculated one from the Alexandria database"}, "values": {"sites": {"La1": {"Vzz_1e21_V_per_m2": -2.43, "asymmetry": 0.26, "isotope": "139La", "quadrupole_coupling_size_MHz": 12.1, "highest_NQR_line_MHz": 2.58}, "La2": {"Vzz_1e21_V_per_m2": 9.44, "asymmetry": 0.73, "isotope": "139La", "quadrupole_coupling_size_MHz": 47.0, "highest_NQR_line_MHz": 9.51}, "La3": {"Vzz_1e21_V_per_m2": -5.75, "asymmetry": 0.92, "isotope": "139La", "quadrupole_coupling_size_MHz": 28.7, "highest_NQR_line_MHz": 5.58}, "La4": {"Vzz_1e21_V_per_m2": -8.27, "asymmetry": 0.95, "isotope": "139La", "quadrupole_coupling_size_MHz": 41.2, "highest_NQR_line_MHz": 7.97}, "Pt": {"Vzz_1e21_V_per_m2": 28.1, "asymmetry": 0.52, "Vzz_axis": "towards a neighbouring La"}, "In": {"Vzz_1e21_V_per_m2": -6.21, "asymmetry": 0.79, "isotope": "115In", "quadrupole_coupling_size_MHz": 116, "highest_NQR_line_MHz": 18.3}}}, "ground_state": {"method": "r²SCAN", "program": "dft", "energy_above_hull_meV_per_atom": 34, "magnetic_order": "none"}, "notes_on_the_results": {"notes": ["By Löwdin's projections in the DFT code, Pt's d orbitals hold 8.88 electrons, and dxy + dx²−y² − (dxz + dyz)/2 − dz² is +0.05, with z along the axis of Vzz. These counts move charge from anions to cations, so they compare only between sites with like neighbours, and to about 0.03 electron. A positive imbalance makes Vzz more positive, but uneven p orbitals, which aren't counted, often outweigh it.", "The gradient at Pt is what is left of large parts that cancel.", "At La1, La2, La3, La4 and In, a coarser mesh of k-points may change the gradient by up to a quarter, or by 0.04 × 10²¹ V/m² where it is small.", "Where the asymmetry is near 1, Vzz's sign and axis say little."]}, "run_times": {"this_property": ["r²SCAN single point with electric field gradients (11 atoms, 576 k-points): 2.6 min on 4 vCPUs (Intel Xeon).", "r²SCAN single point with electric field gradients on a coarser k-mesh as a check (11 atoms, 240 k-points): 1.8 min on 4 vCPUs (Intel Xeon).", "r²SCAN single point (11 atoms, 240 k-points): 22 s on 16 vCPUs (AMD EPYC).", "Together these used 24 vCPU-minutes."]}}